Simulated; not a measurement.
{"material": "amorphous Ta₇₈Ge₂₂ oxide", "family": "optical oxide films and glasses", "design": {"base": "Ta", "second": "Ge", "second_percent": 22, "third": null, "third_percent": 0, "fourth": null, "fourth_percent": 0}, "nominal_atomic_percent": {"Ge": 6.49, "O": 70.5, "Ta": 23.01}, "method": "One cell of this glass, which learned potentials quenched from the melt and DFT then relaxed. One cell's values scatter about the glass's. Springs kept the hot anions from pairing. So fast a quench leaves more disorder than a real glass has, and the composition may really crystallise or unmix. VASP then calculated the cells in r²SCAN+rVV10 at one k-point, without spin. A cell counts as relaxed if no force is over 0.15 eV/Å. A learned potential proposes how the ions follow a strain or a field, and directions in which it slides are pinned. That can leave one cell's modulus a fifth too high. The moduli are Voigt's averages, an upper bound. Neighbours are counted within 1.32 times the cation's usual distance to its three nearest anions, and their means are over the cations. The mean bond length averages each kind of bond's median. The formation energy is from the elements' crystals and molecules, whose runs had their own cutoff and k-meshes, with no correction. The electrons' responses are plain r²SCAN's. The spectrum is of independent electrons on a finer mesh, with the empty bands raised by HSE06's shift. Tauc's line is fitted where α is 30,000 to 200,000 per cm, and no gap is given where it ends well below the cells' lowest transitions. The index is at 633 nm, from ε∞ in a finite field, with that spectrum's dispersion.", "check_against_measurements": {"summary": "Against measurements on dense films and bulk glasses of oxides and oxynitrides, this method's mean error, and its root-mean-square error in a change, were: density 1% low and 5% (45 cases); Young's modulus 18% low and 21% (29 cases); index 1% high and 3% (34 cases); dielectric constant κ 3% low and 37% (76 cases); Tauc gap 13% low and 23% (31 cases, and 1 with no value). Over amorphous materials of all sorts, they were 1% high and 2% for 50 bond lengths, and 1% high and 13% for 53 coordination numbers. No formation energy or thermal conductivity was compared.", "properties": {"density": {"bar": "met", "least_change_taken_as_resolved": "12%"}, "Young's modulus": {"bar": "missed, with an error in a change of 21% (23% among films), against a bar of 11% and 64% for predicting no change", "least_change_taken_as_resolved": "26%"}, "refractive index": {"bar": "missed, with an error in a change of 4.1% among films, against a bar of 3.5% and 19% for predicting no change", "least_change_taken_as_resolved": "7%"}, "dielectric constant κ": {"bar": "missed, with an error in a change of 37% (45% among films), against a bar of 15% and 90% for predicting no change", "least_change_taken_as_resolved": "57%"}, "Tauc gap": {"bar": "missed, with an error in a change of 23%, against a bar of 9% and 39% for predicting no change", "least_change_taken_as_resolved": "26%"}, "mean bond length": {"bar": "missed, with an error in a change of 2.7% among films, against a bar of 2% and 22% for predicting no change", "least_change_taken_as_resolved": "4%"}, "mean coordination number": {"bar": "missed, with an error in a change of 13% (15% among films), against a bar of 10% and 69% for predicting no change", "least_change_taken_as_resolved": "17%"}}}, "atoms_in_the_cell": {"Ge": 6, "O": 72, "Ta": 24}, "density_g_per_cm3": 6.654, "youngs_modulus_gpa": 79.32, "mean_coordination": 5.233, "mean_bond_length_angstrom": 1.918, "formation_energy_ev_per_atom": -2.78, "static_dielectric_constant": 16.295, "refractive_index": 2.016, "tauc_gap_ev": 4.664, "bulk_modulus_gpa": 57.577, "shear_modulus_gpa": 31.219, "electronic_dielectric_constant": 3.907, "hse06_gap_between_levels_at_gamma_ev": 4.516, "failures": [], "structure_from_the_learned_potential": {"cubic_cell_side_angstrom": 11.49, "positions_angstrom": {"Ge": [[11.484, 7.542, 9.949], [7.66, 2.211, 8.44], [1.421, 4.938, 9.287], [1.477, 2.805, 2.764], [2.947, 5.148, 4.062], [10.015, 2.08, 0.189]], "O": [[11.043, 1.133, 4.345], [1.875, 0.089, 9.553], [4.191, 1.179, 8.418], [3.177, 10.948, 6.761], [1.445, 1.119, 2.474], [4.049, 4.072, 7.751], [3.46, 5.626, 2.502], [7.904, 0.542, 8.989], [10.458, 4.497, 5.441], [5.7, 0.133, 10.726], [8.71, 1.676, 3.468], [7.835, 7.354, 9.178], [5.741, 6.601, 3.067], [8.674, 4.184, 3.516], [10.066, 8.288, 10.709], [11.046, 8.367, 8.463], [9.805, 3.662, 0.871], [9.727, 2.329, 6.159], [1.792, 3.592, 1.25], [6.212, 2.906, 9.127], [8.432, 9.667, 7.871], [6.908, 2.208, 6.846], [7.094, 5.719, 5.561], [3.754, 9.286, 5.03], [5.74, 3.758, 3.88], [4.575, 4.878, 0.242], [10.771, 5.93, 2.092], [3.457, 0.573, 4.052], [11.416, 3.446, 3.207], [7.493, 9.771, 4.006], [10.449, 11.06, 10.316], [2.369, 3.891, 10.24], [4.48, 10.07, 8.823], [1.24, 10.186, 3.609], [1.398, 5.957, 4.338], [9.159, 3.076, 8.583], [0.216, 1.621, 7.586], [1.481, 8.331, 10.504], [6.188, 0.817, 3.552], [8.378, 1.748, 11.197], [9.093, 11.099, 5.767], [10.629, 8.141, 3.856], [0.29, 4.359, 8.059], [7.1, 4.926, 1.697], [8.414, 6.619, 3.176], [1.44, 7.857, 1.996], [5.839, 6.045, 7.786], [3.74, 7.803, 0.898], [8.85, 6.152, 0.06], [10.514, 0.964, 1.394], [2.443, 6.053, 8.429], [7.596, 11.332, 1.32], [10.674, 10.942, 7.956], [8.505, 8.56, 1.481], [3.346, 10.364, 11.479], [4.196, 2.555, 1.991], [6.311, 7.284, 0.237], [0.774, 10.217, 1.072], [3.662, 1.696, 10.984], [0.259, 5.874, 10.254], [3.827, 7.866, 7.251], [4.583, 2.266, 5.674], [2.638, 3.381, 4.019], [8.4, 8.026, 5.707], [9.733, 10.498, 3.021], [6.339, 8.436, 6.96], [6.03, 10.732, 6.255], [11.229, 2.132, 10.405], [9.033, 5.629, 7.49], [0.798, 10.964, 5.899], [8.071, 9.748, 10.49], [3.86, 5.606, 5.463]], "Ta": [[0.36, 6.951, 3.131], [10.796, 0.496, 6.186], [3.859, 0.028, 9.939], [7.475, 6.817, 7.129], [7.935, 0.064, 3.096], [0.067, 11.249, 2.513], [9.983, 2.95, 4.306], [7.503, 0.078, 10.826], [7.674, 9.803, 6.136], [4.75, 2.0, 3.786], [3.434, 3.324, 0.331], [8.977, 5.129, 1.622], [2.206, 9.016, 0.554], [0.173, 0.701, 9.235], [5.059, 2.526, 7.506], [4.004, 5.979, 7.311], [4.908, 6.408, 1.339], [8.802, 8.464, 3.266], [2.555, 10.697, 4.953], [9.765, 9.675, 9.155], [6.88, 5.21, 3.755], [4.542, 9.615, 6.943], [7.982, 7.736, 11.002], [10.117, 4.108, 7.264]]}}, "structure_relaxed_by_dft": {"cubic_cell_side_angstrom": 11.396, "positions_angstrom": {"Ge": [[0.077, 7.434, 9.977], [7.676, 2.17, 8.204], [1.406, 4.843, 9.211], [1.496, 2.777, 2.726], [2.973, 5.054, 4.118], [9.895, 2.076, 0.156]], "O": [[10.953, 1.113, 4.282], [1.822, 11.39, 9.574], [4.033, 1.17, 8.383], [3.118, 10.899, 6.639], [1.398, 1.105, 2.328], [4.085, 4.049, 7.733], [3.507, 5.463, 2.542], [7.965, 0.449, 8.627], [10.273, 4.596, 5.298], [5.726, 0.097, 10.463], [8.673, 1.678, 3.357], [7.732, 7.254, 9.243], [5.656, 6.663, 3.276], [8.445, 4.129, 3.534], [10.035, 8.219, 10.666], [11.108, 8.245, 8.457], [9.541, 3.556, 0.977], [9.756, 2.373, 6.107], [1.772, 3.633, 1.239], [6.214, 2.664, 9.044], [8.509, 9.071, 7.582], [6.862, 2.312, 6.652], [7.064, 5.766, 5.74], [3.815, 9.222, 4.924], [5.633, 3.802, 3.987], [4.524, 4.888, 0.214], [10.563, 5.762, 2.105], [3.432, 0.57, 3.902], [11.349, 3.424, 3.201], [7.352, 9.894, 3.936], [10.209, 10.982, 10.189], [2.339, 3.724, 10.095], [4.387, 9.948, 8.769], [1.302, 10.042, 3.446], [1.403, 5.819, 4.355], [9.06, 3.213, 8.426], [0.315, 1.534, 7.525], [1.618, 8.127, 10.497], [6.164, 0.901, 3.377], [8.329, 1.786, 10.845], [9.001, 11.088, 5.824], [10.578, 8.035, 3.845], [0.362, 4.342, 7.874], [6.801, 5.05, 1.75], [8.321, 6.558, 3.173], [1.32, 7.631, 1.924], [5.803, 6.14, 7.942], [3.771, 7.745, 1.118], [8.711, 6.084, 0.105], [10.317, 0.882, 1.331], [2.462, 6.028, 8.489], [7.592, 11.253, 1.094], [10.62, 10.776, 7.866], [8.344, 8.517, 1.52], [3.358, 10.271, 0.083], [4.151, 2.603, 1.991], [6.209, 7.315, 0.299], [0.701, 10.063, 0.984], [3.698, 1.653, 10.968], [0.218, 5.726, 10.202], [3.731, 7.834, 7.166], [4.485, 2.149, 5.656], [2.637, 3.278, 4.037], [8.266, 8.12, 5.298], [9.64, 10.366, 3.017], [6.253, 8.431, 6.774], [5.965, 10.795, 6.312], [11.157, 2.138, 10.33], [9.097, 5.85, 7.439], [0.785, 10.765, 5.753], [8.009, 9.613, 10.237], [3.881, 5.552, 5.506]], "Ta": [[0.306, 6.742, 3.128], [10.784, 0.484, 6.129], [3.81, 0.014, 9.928], [7.429, 6.97, 7.362], [7.872, 0.106, 2.882], [0.058, 11.115, 2.412], [9.882, 2.938, 4.252], [7.53, 0.078, 10.519], [7.566, 9.856, 5.99], [4.719, 2.04, 3.751], [3.416, 3.335, 0.314], [8.732, 5.077, 1.683], [2.26, 8.875, 0.662], [0.158, 0.649, 9.193], [4.998, 2.459, 7.46], [4.002, 5.974, 7.354], [4.971, 6.298, 1.481], [8.743, 8.423, 3.405], [2.573, 10.587, 4.811], [9.71, 9.476, 9.005], [6.789, 5.284, 3.973], [4.468, 9.58, 6.898], [7.914, 7.755, 11.133], [10.04, 4.261, 7.146]]}}, "run_times": ["melt and quench on the learned potential PET-MAD-S 1.6 (with VASP's single points, to correct its pressure), 6 runs (98 to 102 atoms): 7,724 to 9,887 s each on 4 vCPUs (AMD EPYC, Intel Xeon).", "r²SCAN+rVV10 relaxation in VASP, 6 runs (98 to 102 atoms): 776 to 4,924 s each on 16 vCPUs (AMD EPYC, Intel Xeon).", "r²SCAN response to a field in VASP, 4 runs (98 to 102 atoms): 1,460 to 3,845 s each on 16 vCPUs (AMD EPYC, Intel Xeon).", "r²SCAN+rVV10 force constants in VASP, 4 runs (98 to 102 atoms): 1,267 to 1,437 s each on 16 vCPUs (AMD EPYC).", "r²SCAN+rVV10 elastic constants in VASP, 5 runs (98 to 102 atoms): 1,728 to 2,429 s each on 16 vCPUs (AMD EPYC, Intel Xeon).", "HSE06 levels in VASP, 4 runs (98 to 102 atoms): 267 to 351 s each on 16 vCPUs (AMD EPYC, Intel Xeon).", "r²SCAN optical spectrum in VASP, 4 runs (98 to 102 atoms): 983 to 1,313 s each on 16 vCPUs (AMD EPYC, Intel Xeon).", "r²SCAN+rVV10 elastic constants in VASP, with no result: 1,913 s on 16 vCPUs (Intel Xeon)."]}